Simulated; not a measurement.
{"formula": "SrLaCu2Sb2", "space_group": "P-3m1", "property": "Bader charges", "method": {"name": "r²SCAN+rVV10, with Bader's analysis of the density", "program": "our DFT code", "known_error": "In our tests on over 100 crystals, our DFT code's and VASP's mean charges of an element differed by 0.01 e in the median, and by about 0.3 e at most, in perchlorates, where our DFT code's match a calculation with all the electrons."}, "notes": ["A Bader charge is not an oxidation state: in a salt it's usually smaller, and in an alloy it also counts how the atoms share the space.", "Our own script averages the atoms' charges, and gives any maximum of the density on a bond between two like atoms of a non-metal or metalloid to those atoms.", "Electrons between the atoms, as in an electride, count as an atom's unless the density has a maximum there.", "The values leave out spin–orbit coupling."], "values": {"mean_charges_e": {"Sr": 1.41, "La": 1.49, "Cu": -0.37, "Sb": -1.07}, "mean_basin_volumes_Å3": {"Sr": 20.1, "La": 23.1, "Cu": 19.1, "Sb": 34.6}}, "structure": {"cell": {"a": 4.429, "c": 8.866}, "sites": [["Sr", "1a", 0, 0, 0], ["La", "1b", 0, 0, 0.5], ["Cu", "2d", "1/3", "2/3", 0.278], ["Sb", "2d", "1/3", "2/3", 0.7481]], "relaxed_in": "r²SCAN+rVV10", "starting_structure": "a calculated one from the Alexandria database"}, "ground_state": {"method": "r²SCAN+rVV10", "program": "our DFT code", "energy_above_hull_meV_per_atom": 49, "magnetic_order": "none"}, "run_times": {"this_property": ["Our DFT code, r²SCAN+rVV10 single point with Bader charges (6 atoms, 726 k-points): 21 s on 4 vCPUs (AMD EPYC)."]}}